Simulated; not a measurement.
{"formula": "Sr7Mn4O15", "space_group": "P2_1/c", "property": "refractive index and optical absorption", "method": {"name": "r²SCAN+U by independent particles, moved to HSE06's gap, without excitons, local fields, phonons or spin–orbit coupling", "program": "dft", "known_error": "We have no test on magnets, and in our tests on 54 other crystals with direct gaps over 1.2 eV, it missed the refractive index measured below the gap by 3% on average."}, "notes": ["In a magnet one shift for all transitions is crude, and those within an ion's own shell, which colour many such crystals, are missing.", "The onsets share the error of HSE06's gap. In our tests on 44 magnetic insulators of 3d metals, HSE06 missed the measured gap, mostly an edge of absorption, by 0.7 eV on average, and was usually too wide.", "Coordinates of k are in the reciprocal axes of the conventional cell.", "The remaining notes are on the crystal's structure and ground state.", "In our tests on oxides, the gap in r²SCAN with a U missed measured ones by 0.5 eV on average, and was about as often too wide as too narrow.", "r²SCAN+U can choose the wrong magnetic order, or give one to a crystal that really has none."], "values": {"refractive_index_at_long_wavelengths": 2.11, "electronic_permittivity": 4.44, "refractive_index_at_589_nm": 2.19, "refractive_index_at_589_nm_by_polarisation": {"along b": 2.16, "at 35° from a": 2.17, "at 33° from c": 2.23}, "birefringence_at_long_wavelengths": 0.062, "birefringence_at_589_nm": 0.073, "abbe_number": 18, "onset_of_direct_absorption_at_1_per_μm_eV": 3.9, "onset_above_band_gap_eV": 0.05, "onset_of_direct_absorption_at_10_per_μm_eV": 4.09, "direct_absorption_at_589_nm_per_μm": 0, "efficiency_of_an_ideal_solar_cell_0.5_μm_thick_by_direct_absorption_percent": 0.1}, "structure": {"cell": {"a": 6.821, "b": 9.629, "c": 10.378, "beta": 91.85}, "sites": [["Sr", "2a", 0, 0, 0], ["Sr", "4e", 0.1493, 0.1497, 0.303], ["Sr", "4e", 0.3223, 0.0026, 0.6677], ["Sr", "4e", 0.4982, 0.6859, 0.4655], ["Mn", "4e", 0.0758, 0.666, 0.9259], ["Mn", "4e", 0.2784, 0.6693, 0.7212], ["O", "2c", 0, 0, 0.5], ["O", "4e", 0.007, 0.6008, 0.7537], ["O", "4e", 0.1629, 0.245, 0.5479], ["O", "4e", 0.1784, 0.6754, 0.3377], ["O", "4e", 0.1831, 0.7246, 0.083], ["O", "4e", 0.3372, 0.5818, 0.8842], ["O", "4e", 0.3396, 0.5185, 0.6237], ["O", "4e", 0.476, 0.2473, 0.7879]], "relaxed_in": "r²SCAN+U (U = 1.7 eV on Mn)", "starting_structure": "a calculated one from the Materials Project"}, "ground_state": {"method": "r²SCAN+U", "program": "dft", "energy_above_hull_meV_per_atom": 0, "magnetic_order": "antiferromagnetic"}, "notes_on_the_results": {"notes": ["Every transition is moved up by 1.16 eV, which makes the least direct gap 3.86 eV, as in HSE06. That is also its band gap, to within 0.02 eV.", "The transition across r²SCAN+U's least direct gap, at the zone-boundary point k = (0.5, 0, 0), is weak: its Kane energy 2|p|²/m is 0.01 eV, as a mean over polarisations. The first transition at that point whose mean Kane energy is 1 eV or more lies 1.69 eV higher.", "The polarisations' onsets lie close together: their spread, from where one reaches 1 per μm to where all do, is 0.06 eV.", "Up to 11 eV, the mean ε₂, smoothed, has peaks of 4.3 at 4.5 eV, 4.9 at 6.8 eV and 3.4 at 8.6 eV."]}, "run_times": {"this_property": ["HSE06 single point with band energies (52 atoms, 12 k-points, bands at 9 k-points, spin-polarised): 5.6 min on 32 vCPUs (AMD EPYC).", "r²SCAN+U single point with independent-particle optics, 2 runs (52 atoms, 60 k-points, spin-polarised): 7.7 min (1 k-point for the optics, 189 empty bands) and 2.5 h (259 empty bands) on 16 vCPUs (AMD EPYC).", "Together these used 46 vCPU-hours."]}}